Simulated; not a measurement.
{"formula": "CaRh2Cu4", "space_group": "I4/mmm", "property": "electric field gradients and quadrupole couplings", "method": {"name": "r²SCAN", "program": "dft", "known_error": "In our tests on 74 crystals, none a known magnet or with a U, 83 quadrupole couplings lay typically 10% from the measured ones, but small ones can be far off, and in four salts with nearly degenerate d orbitals Fe's Mössbauer splittings were mostly 1.6 to 3 times too large."}, "notes": ["The gradients are for atoms at rest. Vzz is the tensor's principal value of largest size. A coupling is the size of eQVzz/h, for the isotope's tabulated quadrupole moment Q (Stone, IAEA, INDC(NDS)-0833, 2021).", "The gradients are those of the magnetic state, whose order, uneven filling of the orbitals or slight distortion can give a site a gradient or an asymmetry that the structure's symmetry forbids. Where it makes a site's atoms differ, the largest is given. An NQR line leaves out the hyperfine field of that order, which would split it.", "The remaining notes are on the crystal's structure and ground state.", "r²SCAN can give a metal moments that are too large, or that the real one lacks, and can choose the wrong order."], "caution": "Some of these results are doubtful; see the notes after them.", "structure": {"cell": {"a": 6.349, "c": 5.06}, "sites": [["Ca", "2a", 0, 0, 0], ["Rh", "4d", 0, 0.5, 0.25], ["Cu", "8h", 0.3057, 0.3057, 0]], "relaxed_in": "r²SCAN", "starting_structure": "a calculated one from the Alexandria database"}, "values": {"sites": {"Ca": {"Vzz_1e21_V_per_m2": 0.64, "asymmetry": 0.0, "isotope": "43Ca", "quadrupole_coupling_size_MHz": 0.636, "highest_NQR_line_MHz": 0.136}, "Rh": {"Vzz_1e21_V_per_m2": 4.41, "asymmetry": 0.0}, "Cu": {"Vzz_1e21_V_per_m2": -4.35, "asymmetry": 0.78, "Vzz_axis": "at right angles to c", "isotope": "63Cu", "quadrupole_coupling_size_MHz": 23.1, "highest_NQR_line_MHz": 12.7}}}, "ground_state": {"method": "r²SCAN", "program": "dft", "energy_above_hull_meV_per_atom": 80, "magnetic_order": "ferromagnetic"}, "notes_on_the_results": {"notes": ["By Löwdin's projections, Cu's d orbitals hold 9.75 electrons, and dxy + dx²−y² − (dxz + dyz)/2 − dz² is +0.05, with z along the axis of Vzz. These counts move charge from anions to cations, so they compare only between sites with like neighbours, and to about 0.03 electron. A positive imbalance makes Vzz more positive, but uneven p orbitals, which aren't counted, often outweigh it.", "At Ca and Rh, a coarser mesh of k-points may change the gradient by up to a quarter, or by 0.04 × 10²¹ V/m² where it is small.", "The remaining notes are on the crystal's structure and ground state.", "The ground state leaves out spin–orbit coupling, which is strong on Rh, and can change or remove the moments, and with them the order and any gap."]}, "run_times": {"this_property": ["r²SCAN single point with electric field gradients, 2 runs (7 atoms, spin-polarised): 64 s (13×13×13 k-mesh) and 1.8 min (16×16×16 k-mesh) on 16 vCPUs (Intel Xeon).", "r²SCAN single point (7 atoms, 864 k-points, spin-polarised): 95 s on 4 vCPUs (Intel Xeon).", "Together these used 52 vCPU-minutes."]}}